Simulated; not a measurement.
{"series": "Core levels of the products of the adsorption of AlMe2Cl on the close-packed faces of bare metals", "what_changes": "the metal", "about": "These values are gathered from the members' own records, and the series may have further members that aren't given here. A pair of members is compared in the methods that have both. The methods disagree on it if two put it in opposite orders, each by more than any stated margin, and it's otherwise too close to tell if one is within that margin. Signs are counted likewise. A percentage is null where the mean size is within the margin. Agreement between methods doesn't show that they're right.", "quantities": [{"quantity": "Al 2p3/2 binding energy from the Fermi level, in eV", "methods_and_checks": ["Plane-wave PAW DFT in VASP 6.6.1, as the difference of total energies with and without a core hole, corrected on a surface for the hole's periodic images. Each functional takes the same structure, which r²SCAN+rVV10 in our DFT code relaxed, mostly from a learned potential's proposal. Each element's binding energies are tied to one measured line, so the functionals' agreement on their size shows little, and it's their changes between members that test them. The runs have a frozen core, and on our test molecules r²SCAN's 2p shifts of Al, Si, P and S were on average 6 to 7% larger than all-electron PySCF's, by up to 0.6 eV, and some metals' were off by as large a share or more. A small shift whose initial- and final-state parts nearly cancel can be off by a larger one. A member with unlike atoms of an element gives the sort that its note names. Unless the quantity names an element, that atom can be of another element from one member to the next, as the one that binds comes first. Outside metals each face has its own zero, its vacuum level, so a change of binding energy between faces includes that of their potentials, and spectra wouldn't show it as it stands. Members can differ in their site and coverage, and their own records have the known errors."], "members": [{"member": "bare Co(0001)", "note": "2p3/2 of Al in CH3Al, bonded to C, and to 3 Co of the surface; its sort is unchecked against measurements", "r²SCAN": 72.47, "RPBE": 72.5, "PBEsol": 72.54}, {"member": "bare Mo(110)", "note": "2p3/2 of Al in C2H6Al, bonded to 2 C, and to 3 Mo of the surface; its sort is unchecked against measurements", "r²SCAN": 72.17, "RPBE": 72.25, "PBEsol": 72.25}, {"member": "bare Ru(0001)", "note": "2p3/2 of Al in CH3Al, bonded to C, and to 3 Ru of the surface; its sort is unchecked against measurements", "r²SCAN": 72.16, "RPBE": 72.24, "PBEsol": 72.28}, {"member": "bare Rh(111)", "note": "2p3/2 of Al in CH3AlCl, bonded to C and Cl, and to 3 Rh of the surface; its sort is unchecked against measurements", "r²SCAN": 72.62, "RPBE": 72.65, "PBEsol": 72.6}, {"member": "bare Ta(110)", "note": "2p3/2 of Al in C2H5Al, bonded to 2 C, and to 3 Ta of the surface; its sort is unchecked against measurements", "r²SCAN": 72.44, "RPBE": 72.51, "PBEsol": 72.53}, {"member": "bare W(110)", "note": "2p3/2 of Al in C2H6Al, bonded to 2 C, and to 4 W of the surface; its sort is unchecked against measurements", "r²SCAN": 72.23, "RPBE": 72.31, "PBEsol": 72.31}], "agreement": {"margin": 0.1, "all methods": {"on_each_member's_sign": {"agree": 6, "disagree": 0}, "on_each_pair's_order": {"agree": 9, "disagree": 0, "too_close_to_tell": 6}}, "RPBE against r²SCAN": {"on_each_member's_sign": {"agree": 6, "disagree": 0}, "on_each_pair's_order": {"agree": 11, "disagree": 0, "too_close_to_tell": 4}, "mean_difference": 0.0617, "mean_absolute_difference_as_percent_of_the_mean_size": 0.1, "mean_absolute_difference_in_changes_between_members_as_percent_of_their_mean_size": 12.0}, "PBEsol against r²SCAN": {"on_each_member's_sign": {"agree": 6, "disagree": 0}, "on_each_pair's_order": {"agree": 9, "disagree": 0, "too_close_to_tell": 6}, "mean_difference": 0.07, "mean_absolute_difference_as_percent_of_the_mean_size": 0.1, "mean_absolute_difference_in_changes_between_members_as_percent_of_their_mean_size": 22.3}}}, {"quantity": "shift from free AlMe2Cl's Al bonded to 2 C and Cl, in eV", "methods_and_checks": ["Plane-wave PAW DFT in VASP 6.6.1, as the difference of total energies with and without a core hole, corrected on a surface for the hole's periodic images. Each functional takes the same structure, which r²SCAN+rVV10 in our DFT code relaxed, mostly from a learned potential's proposal. Each element's binding energies are tied to one measured line, so the functionals' agreement on their size shows little, and it's their changes between members that test them. The runs have a frozen core, and on our test molecules r²SCAN's 2p shifts of Al, Si, P and S were on average 6 to 7% larger than all-electron PySCF's, by up to 0.6 eV, and some metals' were off by as large a share or more. A small shift whose initial- and final-state parts nearly cancel can be off by a larger one. A member with unlike atoms of an element gives the sort that its note names. Unless the quantity names an element, that atom can be of another element from one member to the next, as the one that binds comes first. Outside metals each face has its own zero, its vacuum level, so a change of binding energy between faces includes that of their potentials, and spectra wouldn't show it as it stands. Members can differ in their site and coverage, and their own records have the known errors."], "members": [{"member": "bare Co(0001)", "note": "2p3/2 of Al in CH3Al, bonded to C, and to 3 Co of the surface; counted from free AlMe2Cl's Al bonded to 2 C and Cl; its sort is unchecked against measurements", "r²SCAN": -2.97, "RPBE": -3.05, "PBEsol": -2.73}, {"member": "bare Mo(110)", "note": "2p3/2 of Al in C2H6Al, bonded to 2 C, and to 3 Mo of the surface; counted from free AlMe2Cl's Al bonded to 2 C and Cl; its sort is unchecked against measurements", "r²SCAN": -3.65, "RPBE": -3.64, "PBEsol": -3.38}, {"member": "bare Ru(0001)", "note": "2p3/2 of Al in CH3Al, bonded to C, and to 3 Ru of the surface; counted from free AlMe2Cl's Al bonded to 2 C and Cl; its sort is unchecked against measurements", "r²SCAN": -3.24, "RPBE": -3.23, "PBEsol": -2.91}, {"member": "bare Rh(111)", "note": "2p3/2 of Al in CH3AlCl, bonded to C and Cl, and to 3 Rh of the surface; counted from free AlMe2Cl's Al bonded to 2 C and Cl; its sort is unchecked against measurements", "r²SCAN": -2.7, "RPBE": -2.71, "PBEsol": -2.48}, {"member": "bare Ta(110)", "note": "2p3/2 of Al in C2H5Al, bonded to 2 C, and to 3 Ta of the surface; counted from free AlMe2Cl's Al bonded to 2 C and Cl; its sort is unchecked against measurements", "r²SCAN": -3.13, "RPBE": -3.17, "PBEsol": -2.95}, {"member": "bare W(110)", "note": "2p3/2 of Al in C2H6Al, bonded to 2 C, and to 4 W of the surface; counted from free AlMe2Cl's Al bonded to 2 C and Cl; its sort is unchecked against measurements", "r²SCAN": -3.3, "RPBE": -3.34, "PBEsol": -3.14}], "agreement": {"margin": 0.1, "all methods": {"on_each_member's_sign": {"agree": 6, "disagree": 0}, "on_each_pair's_order": {"agree": 13, "disagree": 0, "too_close_to_tell": 2}}, "RPBE against r²SCAN": {"on_each_member's_sign": {"agree": 6, "disagree": 0}, "on_each_pair's_order": {"agree": 13, "disagree": 0, "too_close_to_tell": 2}, "mean_difference": -0.025, "mean_absolute_difference_as_percent_of_the_mean_size": 1.0, "mean_absolute_difference_in_changes_between_members_as_percent_of_their_mean_size": 10.8}, "PBEsol against r²SCAN": {"on_each_member's_sign": {"agree": 6, "disagree": 0}, "on_each_pair's_order": {"agree": 13, "disagree": 0, "too_close_to_tell": 2}, "mean_difference": 0.233, "mean_absolute_difference_as_percent_of_the_mean_size": 7.4, "mean_absolute_difference_in_changes_between_members_as_percent_of_their_mean_size": 19.5}}}, {"quantity": "Cl 2p3/2 binding energy from the Fermi level, in eV", "methods_and_checks": ["Plane-wave PAW DFT in VASP 6.6.1, as the difference of total energies with and without a core hole, corrected on a surface for the hole's periodic images. Each functional takes the same structure, which r²SCAN+rVV10 in our DFT code relaxed, mostly from a learned potential's proposal. Each element's binding energies are tied to one measured line, so the functionals' agreement on their size shows little, and it's their changes between members that test them. The runs have a frozen core, and on our test molecules r²SCAN's 2p shifts of Al, Si, P and S were on average 6 to 7% larger than all-electron PySCF's, by up to 0.6 eV, and some metals' were off by as large a share or more. A small shift whose initial- and final-state parts nearly cancel can be off by a larger one. A member with unlike atoms of an element gives the sort that its note names. Unless the quantity names an element, that atom can be of another element from one member to the next, as the one that binds comes first. Outside metals each face has its own zero, its vacuum level, so a change of binding energy between faces includes that of their potentials, and spectra wouldn't show it as it stands. Members can differ in their site and coverage, and their own records have the known errors."], "members": [{"member": "bare Co(0001)", "note": "2p3/2 of Cl, bonded to 3 Co of the surface; its sort is unchecked against measurements", "r²SCAN": 198.72, "RPBE": 198.74, "PBEsol": 198.77}, {"member": "bare Mo(110)", "note": "2p3/2 of Cl, bonded to 3 Mo of the surface; its sort is unchecked against measurements", "r²SCAN": 199.43, "RPBE": 199.46, "PBEsol": 199.5}, {"member": "bare Ru(0001)", "note": "2p3/2 of Cl, bonded to 3 Ru of the surface; its sort is unchecked against measurements", "r²SCAN": 198.89, "RPBE": 198.96, "PBEsol": 199.01}, {"member": "bare Rh(111)", "note": "2p3/2 of Cl in CH3AlCl, bonded to Al, and to Rh of the surface; its sort is unchecked against measurements", "r²SCAN": 198.52, "RPBE": 198.54, "PBEsol": 198.52}, {"member": "bare Ta(110)", "note": "2p3/2 of Cl, bonded to 3 Ta of the surface; its sort is unchecked against measurements", "r²SCAN": 199.74, "RPBE": 199.76, "PBEsol": 199.79}, {"member": "bare W(110)", "note": "2p3/2 of Cl, bonded to 3 W of the surface; its sort is unchecked against measurements", "r²SCAN": 199.65, "RPBE": 199.7, "PBEsol": 199.73}], "agreement": {"margin": 0.1, "all methods": {"on_each_member's_sign": {"agree": 6, "disagree": 0}, "on_each_pair's_order": {"agree": 14, "disagree": 0, "too_close_to_tell": 1}}, "RPBE against r²SCAN": {"on_each_member's_sign": {"agree": 6, "disagree": 0}, "on_each_pair's_order": {"agree": 14, "disagree": 0, "too_close_to_tell": 1}, "mean_difference": 0.035, "mean_absolute_difference_as_percent_of_the_mean_size": 0.0, "mean_absolute_difference_in_changes_between_members_as_percent_of_their_mean_size": 3.7}, "PBEsol against r²SCAN": {"on_each_member's_sign": {"agree": 6, "disagree": 0}, "on_each_pair's_order": {"agree": 14, "disagree": 0, "too_close_to_tell": 1}, "mean_difference": 0.0617, "mean_absolute_difference_as_percent_of_the_mean_size": 0.0, "mean_absolute_difference_in_changes_between_members_as_percent_of_their_mean_size": 7.5}}}, {"quantity": "shift from free AlMe2Cl's Cl bonded to Al, in eV", "methods_and_checks": ["Plane-wave PAW DFT in VASP 6.6.1, as the difference of total energies with and without a core hole, corrected on a surface for the hole's periodic images. Each functional takes the same structure, which r²SCAN+rVV10 in our DFT code relaxed, mostly from a learned potential's proposal. Each element's binding energies are tied to one measured line, so the functionals' agreement on their size shows little, and it's their changes between members that test them. The runs have a frozen core, and on our test molecules r²SCAN's 2p shifts of Al, Si, P and S were on average 6 to 7% larger than all-electron PySCF's, by up to 0.6 eV, and some metals' were off by as large a share or more. A small shift whose initial- and final-state parts nearly cancel can be off by a larger one. A member with unlike atoms of an element gives the sort that its note names. Unless the quantity names an element, that atom can be of another element from one member to the next, as the one that binds comes first. Outside metals each face has its own zero, its vacuum level, so a change of binding energy between faces includes that of their potentials, and spectra wouldn't show it as it stands. Members can differ in their site and coverage, and their own records have the known errors."], "members": [{"member": "bare Co(0001)", "note": "2p3/2 of Cl, bonded to 3 Co of the surface; counted from free AlMe2Cl's Cl bonded to Al; its sort is unchecked against measurements", "r²SCAN": -1.62, "RPBE": -1.76, "PBEsol": -1.5}, {"member": "bare Mo(110)", "note": "2p3/2 of Cl, bonded to 3 Mo of the surface; counted from free AlMe2Cl's Cl bonded to Al; its sort is unchecked against measurements", "r²SCAN": -1.29, "RPBE": -1.38, "PBEsol": -1.12}, {"member": "bare Ru(0001)", "note": "2p3/2 of Cl, bonded to 3 Ru of the surface; counted from free AlMe2Cl's Cl bonded to Al; its sort is unchecked against measurements", "r²SCAN": -1.42, "RPBE": -1.46, "PBEsol": -1.18}, {"member": "bare Rh(111)", "note": "2p3/2 of Cl in CH3AlCl, bonded to Al, and to Rh of the surface; counted from free AlMe2Cl's Cl bonded to Al; its sort is unchecked against measurements", "r²SCAN": -1.7, "RPBE": -1.78, "PBEsol": -1.56}, {"member": "bare Ta(110)", "note": "2p3/2 of Cl, bonded to 3 Ta of the surface; counted from free AlMe2Cl's Cl bonded to Al; its sort is unchecked against measurements", "r²SCAN": -0.72, "RPBE": -0.87, "PBEsol": -0.7}, {"member": "bare W(110)", "note": "2p3/2 of Cl, bonded to 3 W of the surface; counted from free AlMe2Cl's Cl bonded to Al; its sort is unchecked against measurements", "r²SCAN": -0.78, "RPBE": -0.91, "PBEsol": -0.72}], "agreement": {"margin": 0.1, "all methods": {"on_each_member's_sign": {"agree": 6, "disagree": 0}, "on_each_pair's_order": {"agree": 12, "disagree": 0, "too_close_to_tell": 3}}, "RPBE against r²SCAN": {"on_each_member's_sign": {"agree": 6, "disagree": 0}, "on_each_pair's_order": {"agree": 12, "disagree": 0, "too_close_to_tell": 3}, "mean_difference": -0.105, "mean_absolute_difference_as_percent_of_the_mean_size": 8.4, "mean_absolute_difference_in_changes_between_members_as_percent_of_their_mean_size": 10.2}, "PBEsol against r²SCAN": {"on_each_member's_sign": {"agree": 6, "disagree": 0}, "on_each_pair's_order": {"agree": 12, "disagree": 0, "too_close_to_tell": 3}, "mean_difference": 0.125, "mean_absolute_difference_as_percent_of_the_mean_size": 10.0, "mean_absolute_difference_in_changes_between_members_as_percent_of_their_mean_size": 19.2}}}, {"quantity": "C 1s binding energy from the Fermi level, in eV", "methods_and_checks": ["Plane-wave PAW DFT in VASP 6.6.1, as the difference of total energies with and without a core hole, corrected on a surface for the hole's periodic images. Each functional takes the same structure, which r²SCAN+rVV10 in our DFT code relaxed, mostly from a learned potential's proposal. Each element's binding energies are tied to one measured line, so the functionals' agreement on their size shows little, and it's their changes between members that test them. The runs have a frozen core, and on our test molecules r²SCAN's 2p shifts of Al, Si, P and S were on average 6 to 7% larger than all-electron PySCF's, by up to 0.6 eV, and some metals' were off by as large a share or more. A small shift whose initial- and final-state parts nearly cancel can be off by a larger one. A member with unlike atoms of an element gives the sort that its note names. Unless the quantity names an element, that atom can be of another element from one member to the next, as the one that binds comes first. Outside metals each face has its own zero, its vacuum level, so a change of binding energy between faces includes that of their potentials, and spectra wouldn't show it as it stands. Members can differ in their site and coverage, and their own records have the known errors."], "members": [{"member": "bare Co(0001)", "note": "1s of C in CH3, bonded to 3 H, and to 3 Co of the surface; its sort is unchecked against measurements", "r²SCAN": 283.78, "RPBE": 283.89, "PBEsol": 283.93}, {"member": "bare Mo(110)", "note": "1s of C in C2H6Al, bonded to 3 H and Al, and to Mo of the surface; its sort is unchecked against measurements", "r²SCAN": 283.38, "RPBE": 283.45, "PBEsol": 283.48}, {"member": "bare Ru(0001)", "note": "1s of C in CH3, bonded to 3 H, and to 3 Ru of the surface; its sort is unchecked against measurements", "r²SCAN": 284.11, "RPBE": 284.19, "PBEsol": 284.24}, {"member": "bare Rh(111)", "note": "1s of C in CH3, bonded to 3 H, and to 2 Rh of the surface; its sort is unchecked against measurements", "r²SCAN": 283.8, "RPBE": 283.86, "PBEsol": 283.9}, {"member": "bare Ta(110)", "note": "1s of C in C2H5Al, bonded to 2 H and Al, and to 2 Ta of the surface; its sort is unchecked against measurements", "r²SCAN": 283.14, "RPBE": 283.25, "PBEsol": 283.38}, {"member": "bare W(110)", "note": "1s of C in C2H6Al, bonded to 3 H and Al, and to W of the surface; its sort is unchecked against measurements", "r²SCAN": 283.37, "RPBE": 283.46, "PBEsol": 283.5}], "agreement": {"margin": 0.1, "all methods": {"on_each_member's_sign": {"agree": 6, "disagree": 0}, "on_each_pair's_order": {"agree": 12, "disagree": 0, "too_close_to_tell": 3}}, "RPBE against r²SCAN": {"on_each_member's_sign": {"agree": 6, "disagree": 0}, "on_each_pair's_order": {"agree": 13, "disagree": 0, "too_close_to_tell": 2}, "mean_difference": 0.0867, "mean_absolute_difference_as_percent_of_the_mean_size": 0.0, "mean_absolute_difference_in_changes_between_members_as_percent_of_their_mean_size": 5.8}, "PBEsol against r²SCAN": {"on_each_member's_sign": {"agree": 6, "disagree": 0}, "on_each_pair's_order": {"agree": 12, "disagree": 0, "too_close_to_tell": 3}, "mean_difference": 0.142, "mean_absolute_difference_as_percent_of_the_mean_size": 0.0, "mean_absolute_difference_in_changes_between_members_as_percent_of_their_mean_size": 13.0}}}, {"quantity": "shift from free AlMe2Cl's C bonded to 3 H and Al, in eV", "methods_and_checks": ["Plane-wave PAW DFT in VASP 6.6.1, as the difference of total energies with and without a core hole, corrected on a surface for the hole's periodic images. Each functional takes the same structure, which r²SCAN+rVV10 in our DFT code relaxed, mostly from a learned potential's proposal. Each element's binding energies are tied to one measured line, so the functionals' agreement on their size shows little, and it's their changes between members that test them. The runs have a frozen core, and on our test molecules r²SCAN's 2p shifts of Al, Si, P and S were on average 6 to 7% larger than all-electron PySCF's, by up to 0.6 eV, and some metals' were off by as large a share or more. A small shift whose initial- and final-state parts nearly cancel can be off by a larger one. A member with unlike atoms of an element gives the sort that its note names. Unless the quantity names an element, that atom can be of another element from one member to the next, as the one that binds comes first. Outside metals each face has its own zero, its vacuum level, so a change of binding energy between faces includes that of their potentials, and spectra wouldn't show it as it stands. Members can differ in their site and coverage, and their own records have the known errors."], "members": [{"member": "bare Co(0001)", "note": "1s of C in CH3, bonded to 3 H, and to 3 Co of the surface; counted from free AlMe2Cl's C bonded to 3 H and Al; its sort is unchecked against measurements", "r²SCAN": -1.11, "RPBE": -1.21, "PBEsol": -0.96}, {"member": "bare Mo(110)", "note": "1s of C in C2H6Al, bonded to 3 H and Al, and to Mo of the surface; counted from free AlMe2Cl's C bonded to 3 H and Al; its sort is unchecked against measurements", "r²SCAN": -1.89, "RPBE": -1.99, "PBEsol": -1.77}, {"member": "bare Ru(0001)", "note": "1s of C in CH3, bonded to 3 H, and to 3 Ru of the surface; counted from free AlMe2Cl's C bonded to 3 H and Al; its sort is unchecked against measurements", "r²SCAN": -0.75, "RPBE": -0.83, "PBEsol": -0.58}, {"member": "bare Rh(111)", "note": "1s of C in CH3, bonded to 3 H, and to 2 Rh of the surface; counted from free AlMe2Cl's C bonded to 3 H and Al; its sort is unchecked against measurements", "r²SCAN": -0.97, "RPBE": -1.05, "PBEsol": -0.81}, {"member": "bare Ta(110)", "note": "1s of C in C2H5Al, bonded to 2 H and Al, and to 2 Ta of the surface; counted from free AlMe2Cl's C bonded to 3 H and Al; its sort is unchecked against measurements", "r²SCAN": -1.87, "RPBE": -1.98, "PBEsol": -1.73}, {"member": "bare W(110)", "note": "1s of C in C2H6Al, bonded to 3 H and Al, and to W of the surface; counted from free AlMe2Cl's C bonded to 3 H and Al; its sort is unchecked against measurements", "r²SCAN": -1.62, "RPBE": -1.75, "PBEsol": -1.58}], "agreement": {"margin": 0.1, "all methods": {"on_each_member's_sign": {"agree": 6, "disagree": 0}, "on_each_pair's_order": {"agree": 14, "disagree": 0, "too_close_to_tell": 1}}, "RPBE against r²SCAN": {"on_each_member's_sign": {"agree": 6, "disagree": 0}, "on_each_pair's_order": {"agree": 14, "disagree": 0, "too_close_to_tell": 1}, "mean_difference": -0.1, "mean_absolute_difference_as_percent_of_the_mean_size": 7.3, "mean_absolute_difference_in_changes_between_members_as_percent_of_their_mean_size": 3.8}, "PBEsol against r²SCAN": {"on_each_member's_sign": {"agree": 6, "disagree": 0}, "on_each_pair's_order": {"agree": 14, "disagree": 0, "too_close_to_tell": 1}, "mean_difference": 0.13, "mean_absolute_difference_as_percent_of_the_mean_size": 9.5, "mean_absolute_difference_in_changes_between_members_as_percent_of_their_mean_size": 8.8}}}, {"quantity": "shift from the substrate's own line, of a surface atom that the species has changed, in eV", "methods_and_checks": ["Plane-wave PAW DFT in VASP 6.6.1, as the difference of total energies with and without a core hole, corrected on a surface for the hole's periodic images. Each functional takes the same structure, which r²SCAN+rVV10 in our DFT code relaxed, mostly from a learned potential's proposal. Each element's binding energies are tied to one measured line, so the functionals' agreement on their size shows little, and it's their changes between members that test them. The runs have a frozen core, and on our test molecules r²SCAN's 2p shifts of Al, Si, P and S were on average 6 to 7% larger than all-electron PySCF's, by up to 0.6 eV, and some metals' were off by as large a share or more. A small shift whose initial- and final-state parts nearly cancel can be off by a larger one. A member with unlike atoms of an element gives the sort that its note names. Unless the quantity names an element, that atom can be of another element from one member to the next, as the one that binds comes first. Outside metals each face has its own zero, its vacuum level, so a change of binding energy between faces includes that of their potentials, and spectra wouldn't show it as it stands. Members can differ in their site and coverage, and their own records have the known errors."], "members": [{"member": "bare Co(0001)", "note": "2p3/2 of surface Co bonded to 9 Co, and to C of the species; its own record has a doubt; its sort is unchecked against measurements", "r²SCAN": -0.04, "RPBE": -0.12, "PBEsol": -0.13}, {"member": "bare Mo(110)", "note": "3d5/2 of surface Mo bonded to 10 Mo, and to C and Al of the species; its sort is unchecked against measurements", "r²SCAN": -0.12, "RPBE": -0.13, "PBEsol": -0.13}, {"member": "bare Ru(0001)", "note": "3d5/2 of surface Ru bonded to 9 Ru, and to C of the species; its sort is unchecked against measurements", "r²SCAN": -0.21, "RPBE": -0.2, "PBEsol": -0.18}, {"member": "bare Rh(111)", "note": "3d5/2 of surface Rh bonded to 9 Rh, and to C and Al of the species; its sort is unchecked against measurements", "r²SCAN": -0.05, "RPBE": -0.09, "PBEsol": -0.13}, {"member": "bare Ta(110)", "note": "4f7/2 of surface Ta bonded to H and 10 Ta, and to C and Al of the species; its sort is unchecked against measurements", "r²SCAN": 0.63, "RPBE": 0.58, "PBEsol": 0.55}, {"member": "bare W(110)", "note": "4f7/2 of surface W bonded to 10 W, and to Cl and Al of the species; its sort is unchecked against measurements", "r²SCAN": -0.15, "RPBE": -0.13, "PBEsol": -0.12}], "agreement": {"margin": 0.1, "all methods": {"on_each_member's_sign": {"agree": 4, "disagree": 0, "too_close_to_tell": 2}, "on_each_pair's_order": {"agree": 5, "disagree": 0, "too_close_to_tell": 10}}, "RPBE against r²SCAN": {"on_each_member's_sign": {"agree": 4, "disagree": 0, "too_close_to_tell": 2}, "on_each_pair's_order": {"agree": 6, "disagree": 0, "too_close_to_tell": 9}, "mean_difference": -0.025, "mean_absolute_difference_as_percent_of_the_mean_size": 17.5, "mean_absolute_difference_in_changes_between_members_as_percent_of_their_mean_size": 15.4}, "PBEsol against r²SCAN": {"on_each_member's_sign": {"agree": 4, "disagree": 0, "too_close_to_tell": 2}, "on_each_pair's_order": {"agree": 5, "disagree": 0, "too_close_to_tell": 10}, "mean_difference": -0.0333, "mean_absolute_difference_as_percent_of_the_mean_size": 26.7, "mean_absolute_difference_in_changes_between_members_as_percent_of_their_mean_size": 21.7}}}]}